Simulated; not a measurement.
{"formula": "Sc3Ag", "space_group": "Imma", "property": "relaxed structure and formation energy", "method": {"name": "r²SCAN", "program": "dft", "known_error": "On alloys and other crystals with few anions or none in our tests, it missed measured formation enthalpies by 0.05 eV per atom and volumes by 1.5% on average. Its competing phases and elements may have used any of our builds. Put on one zero, their energies agreed within 0.13 meV per atom in nine of ten, but about one magnetic run in fifty ended in another state."}, "notes": ["A learned potential took the relaxation's first steps, and DFT finished it. No distortion of lower symmetry was looked for, except any that an order of spins or orbitals brings, so the crystal may be unstable against one.", "The hull is built from a list of measured and predicted phases of these elements, in the same method. Most of those were relaxed by a learned potential and then loosely by DFT, which in a few left the potential's cell as it was.", "In our tests the cohesive energies of 22 transition metals missed by 0.4 eV per atom on average, and a compound carries its elements' errors in proportion.", "The states at the Fermi level are averaged over about 0.1 eV.", "A label such as Sc1 counts that element's sites, in the structure's order.", "The formation energy is relative to hcp Sc (ferromagnetic in r²SCAN, unlike the real metal; the moments lower that metal by about 40 meV per Sc atom) and fcc Ag.", "Our list of phases has no other structure of this formula, so none was compared."], "values": {"formation_energy_eV_per_atom": -0.13, "energy_above_hull_meV_per_atom": 16, "cohesive_energy_eV_per_atom": 3.87, "band_gap_eV": 0.0, "states_at_fermi_level_per_eV_per_atom": 0.35, "unenhanced_sommerfeld_coefficient_mJ_per_K2_per_mol_of_atoms": 0.82, "density_g_per_cm3": 4.53, "volume_Å3_per_atom": 22.25, "magnetic_order": "none", "dimensions_of_bonding": 3, "is_polar": false, "nearest_neighbours_Å": {"Sc–Ag": 2.65}, "neighbours": {"Sc1": "3 Ag (1 at 2.65 and 2 at 3.21 Å) and 8 Sc (4 at 3.22 and 4 at 3.24 Å)", "Sc2": "4 Ag (2 at 2.85 and 2 at 3.47 Å) and 9 Sc at 3.16 to 3.56 Å", "Ag": "11 Sc (5 at 2.65 to 2.85 and 6 at 3.21 to 3.47 Å)"}, "lowest_mixture_of_other_formulas": [{"formula": "Sc2Ag", "space_group": "Fd-3m", "share_of_atoms": 0.75, "formation_energy_eV_per_atom": -0.195, "structure_is_from": "Alexandria"}, {"formula": "Sc", "share_of_atoms": 0.25}], "energy_above_that_mixture_meV_per_atom": 16}, "structure": {"cell": {"a": 6.316, "b": 8.822, "c": 6.387}, "sites": [["Sc", "4e", 0, 0.25, 0.0884], ["Sc", "8g", 0.25, 0.5481, 0.25], ["Ag", "4e", 0, 0.25, 0.5036]], "relaxed_in": "r²SCAN", "before_relaxation": {"source": "a calculated one from the Alexandria database", "space_group": "Imma", "cell": {"a": 6.324, "b": 8.788, "c": 6.418}, "sites": [["Sc", "4e", 0, 0.25, 0.0833], ["Sc", "8g", 0.25, 0.5457, 0.25], ["Ag", "4e", 0, 0.25, 0.5014]]}}, "notes_on_the_results": {"notes": ["The relaxed crystal is itself among the listed phases, one from Alexandria.", "No lower state came from starting with parallel spins."]}, "run_times": {"relaxation_and_ground_state": ["The learned potential PET-MAD, first guess at the structure, which DFT may not use (8 atoms): 11 s on 4 vCPUs (Intel Xeon).", "r²SCAN single point, 5 runs (8 atoms): from 5 s (4×4×4 k-mesh, spin-polarised) to 27 s (8×8×8 k-mesh) on 4 vCPUs, summing to 84 s.", "r²SCAN relaxation (8 atoms, 192 k-points, 5 steps): 8 s on 16 vCPUs (AMD EPYC).", "r²SCAN single point with band energies (8 atoms, 288 k-points, bands at 195 k-points): 17 s on 4 vCPUs (Intel Xeon 6975P-C).", "Together these used 9.6 vCPU-minutes."]}}